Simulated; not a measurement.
{"formula": "Mg3ZnO4", "space_group": "Cm", "property": "pair of antisites", "of": {"defect": "Mg and Zn on each other's sites", "charge": 0}, "method": {"name": "r²SCAN supercell, relaxed in a fixed cell", "program": "dft", "known_error": "It wasn't checked against measurement; in seven tests a larger cell changed it by up to 0.34 eV, and may change it by more where the two atoms aren't neighbours or leave their sites."}, "notes": ["Two nearby atoms of unlike elements, from among Mg and Zn, were exchanged in a supercell of 80 atoms that repeats every 10.0 Å, and all atoms were relaxed in the fixed cell.", "Only the neutral defect was calculated, though in a crystal with a gap a charged one may cost less.", "An element's sites are numbered in the order in which the structure lists them.", "The remaining notes are on the crystal's structure and ground state.", "The gap in r²SCAN is typically 20 to 30% too narrow, by our tests."], "caution": "The crystal's structure or ground state is in some doubt; see the notes after the results.", "structure": {"cell": {"a": 11.656, "b": 3.274, "c": 5.655, "beta": 119}, "sites": [["Mg", "2a", 0, 0, 0], ["Mg", "2a", 0.2488, 0, 0.915], ["Mg", "2a", 0.498, 0, 0.5028], ["Zn", "2a", 0.7461, 0, 0.4172], ["O", "2a", 0.0554, 0, 0.723], ["O", "2a", 0.3032, 0, 0.3046], ["O", "2a", 0.5503, 0, 0.2197], ["O", "2a", 0.8053, 0, 0.8086]], "relaxed_in": "r²SCAN", "starting_structure": "an ordered model of a disordered alloy, made by putting other elements into a structure from the Materials Project or the Crystallography Open Database and relaxing it with the learned potential PET-OMat"}, "values": {"energy_to_exchange_two_nearby_atoms_eV": 0.0}, "ground_state": {"method": "r²SCAN", "program": "dft", "energy_above_hull_meV_per_atom": 82, "magnetic_order": "none"}, "notes_on_the_results": {"notes": ["The cheapest pair is Mg1–Zn (3.15 Å), whose exchange takes 0.00 eV.", "The mean distance to the atoms that were nearest to each site goes from 1.97 to 1.98 Å with Zn on Mg1's site (4 O) and from 1.99 to 1.97 Å with Mg on Zn's site (4 O).", "The crystal's gap in r²SCAN is 3.21 eV, and the swap leaves no level deep in it, and no free electrons or holes.", "A learned potential (PET-OMat) gave DFT its first guesses, and found no other low minimum by pushing the atoms around this pair, leaving aside any in which it goes back. Also relaxed: Mg3–Zn (3.16 Å), at the same energy; Mg3–Zn (3.19 Å), at the same energy; Mg1–Zn (3.19 Å), at the same energy; Mg2–Zn (3.24 Å), 0.01 eV higher; Mg2–Zn (3.29 Å), 0.01 eV higher.", "The remaining notes are on the crystal's structure and ground state.", "Another structure of this formula, one from the Materials Project in space group Pm-3m, lies 60 meV per atom below the crystal."]}, "run_times": {"this_property": ["The learned potential PET-OMat, relaxations of a supercell with an antisite pair (80 atoms, 6 defect positions): 41 s on 16 vCPUs (AMD EPYC).", "r²SCAN relaxation in a fixed cell, 7 runs (80 atoms, 9 k-points, 4 steps): 25 to 31 s each on 16 vCPUs (AMD EPYC), summing to 3.3 min.", "r²SCAN single point, 18 runs (80 atoms): from 27 s (9 k-points, spin-polarised) to 57 s (3×3×3 k-mesh) on 16 vCPUs (AMD EPYC), summing to 13 min.", "r²SCAN single point, 2 runs (8 atoms): 7 s (90 k-points) and 11 s (270 k-points) on 4 vCPUs (AMD EPYC).", "Together these used 4.4 vCPU-hours.", "Its runs, timed or not, include those on the perfect crystal."]}}